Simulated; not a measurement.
{"formula": "Tl2SeO4", "space_group": "Pnma", "property": "orbital make-up of the electronic states", "method": {"name": "r²SCAN, with Löwdin's projections of the states", "program": "our DFT code", "known_error": "In our tests on 61 crystals, our DFT code and VASP agreed within 0.05 eV on a centre and 1 point on a share nine times in ten, but another choice of orbitals often changes a share by 10 to 60% of itself, and typically moves a centre by 0.1 eV, or by 0.3 for an early metal's d and 0.7 for a metal's p."}, "notes": ["Our DFT code projects the states on free atoms' orbitals, made orthogonal by Löwdin's method, and our own script averages over energy, so counts and shares are approximate.", "A shell's centre is the mean energy of the middle 80% of its filled states, over all its element's atoms, and its marks are the means around their 10% and 90% points. Its count includes its share of the bonds, so a formally empty shell has one too.", "What a shell has below the lowest energy that is counted, as in the 2s bands of N, O and F, is left out, so its count can be short.", "Energies are from the valence-band top, and states are counted down to −12 eV, or −17 for Tl 6s. A shell may have gaps between its marks, so its centre is a mean and needn't be a level. Weight in a distant band can pull a mark far out, and the centre too.", "The shares of the highest filled and the lowest empty state are means over any states that are degenerate with them. Those within 0.3 eV can differ, since a flatter band nearby can outweigh that state.", "The rest of the states lies in shells that aren't named, such as most elements' outer s, or in no orbital, as between the atoms.", "These states are calculated without spin–orbit coupling, which would split Se 4p and Tl 6p.", "The remaining notes are on the crystal's structure and ground state.", "The gap in r²SCAN is typically 20 to 30% too narrow, by our tests.", "With spin–orbit coupling a gap in r²SCAN is usually too narrow, so it needn't be nearer the real one than the gap without."], "caution": "The crystal's structure or ground state is in some doubt; see the notes after the results.", "values": {"filled_shells": {"Tl 6s": {"electrons_per_atom": 1.9, "centre_eV": -2.38, "lower_mark_eV": -4.7, "upper_mark_eV": -0.3}, "Tl 6p": {"electrons_per_atom": 0.5, "centre_eV": -3.0, "lower_mark_eV": -6.7, "upper_mark_eV": -0.9}, "Se 4p": {"electrons_per_atom": 1.4, "centre_eV": -5.48, "lower_mark_eV": -5.8, "upper_mark_eV": -4.0}, "O 2p": {"electrons_per_atom": 4.8, "centre_eV": -2.37, "lower_mark_eV": -6.0, "upper_mark_eV": -0.7}}, "shares_within_0.3_eV_of_the_valence_band_top_percent": {"O 2p": 62, "Tl 6s": 34, "Tl 6p": 1, "the rest": 2}, "shares_within_0.3_eV_of_the_conduction_band_bottom_percent": {"Tl 6p": 62, "O 2p": 15, "Tl 6s": 3, "Se 4p": 1, "the rest": 18}, "shares_of_the_highest_filled_state_percent": {"O 2p": 63, "Tl 6s": 34, "Tl 6p": 1, "the rest": 2}, "shares_of_the_lowest_empty_state_percent": {"Tl 6p": 68, "O 2p": 14, "Se 4p": 1, "the rest": 16}}, "structure": {"cell": {"a": 8.008, "b": 5.874, "c": 11.257}, "sites": [["Tl", "4c", 0.0153, 0.25, 0.2226], ["Tl", "4c", 0.3252, 0.25, 0.9186], ["Se", "4c", 0.2933, 0.25, 0.5712], ["O", "4c", 0.2537, 0.25, 0.4265], ["O", "4c", 0.4953, 0.25, 0.5982], ["O", "8d", 0.2077, 0.0176, 0.6277]], "relaxed_in": "r²SCAN", "starting_structure": "a measured one from the Crystallography Open Database"}, "ground_state": {"method": "r²SCAN", "program": "our DFT code", "energy_above_hull_meV_per_atom": 0, "magnetic_order": "none"}, "notes_on_the_results": {"notes": ["The remaining notes are on the crystal's structure and ground state.", "The ground state's band edges weren't searched for again with spin–orbit coupling, so its gap with that may be too wide."]}, "run_times": {"this_property": ["Our DFT code, r²SCAN single point with density of states (28 atoms, 45 k-points, 350-point k-mesh for the density of states): 40 s on 16 vCPUs (AMD EPYC)."]}}